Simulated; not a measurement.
{"formula": "Sr2YCu2GaO7", "space_group": "Ima2", "property": "piezoelectric response", "method": {"name": "r²SCAN, from the Berry phases and stresses of strained cells, the Born charges and the vibrations at Γ, at 0 K, with those charges from Berry phases, and with the electronic permittivity in HSE06, in its magnetic order", "program": "dft", "known_error": "In our tests of r²SCAN on three crystals like wurtzite, d₃₃ was 2 to 20% from the measured one, and a soft crystal's coefficients, or those whose electrons' and atoms' parts largely cancel, can be much further off; none of those tests was on a magnet."}, "notes": ["Perturbation theory here doesn't take r²SCAN with spin, so the electronic permittivity, on which k² and g rest in part, is HSE06's. In our tests HSE06's electronic permittivity was 5% below the measured one in MnO, and 7 to 25% below PBEsol+U's in four oxides.", "The coefficients are the independent ones of one domain, in Voigt's notation, with x along a and y in the plane of a and b. e is for a held strain, and d for a free crystal. Both change sign in the inverted crystal.", "The remaining notes are on the crystal's structure and ground state.", "r²SCAN can choose the wrong magnetic order, or give one to a crystal that really has none."], "caution": "Some of these results are doubtful; see the notes after them.", "values": {"largest_longitudinal_e_C_per_m2": 0.66, "largest_longitudinal_d_pC_per_N": 3.1, "largest_shear_d_pC_per_N": 5.1, "size_of_hydrostatic_d_pC_per_N": 0.7, "largest_longitudinal_g_mV_m_per_N": 21.4, "largest_thickness_coupling_k2_percent": 1.1, "largest_shear_thickness_coupling_k2_percent": 1.2, "largest_clamped_film_e31f_C_per_m2": 0.4, "largest_harvesting_figure_GPa": 1.4, "e_C_per_m2": {"e15": 0.18, "e24": 0.03, "e31": 0.23, "e32": -0.1, "e33": -0.66}, "d_pC_per_N": {"d15": 3.7, "d24": 0.4, "d31": 2.4, "d32": 0.0, "d33": -3.1}, "elastic_constants_GPa": {"C11": 186, "C12": 75.0, "C13": 69.3, "C22": 239, "C23": 87.3, "C33": 265, "C44": 70.3, "C55": 50.4, "C66": 53.4}}, "structure": {"cell": {"a": 22.901, "b": 5.462, "c": 5.369}, "sites": [["Sr", "8c", 0.1508, 0.0151, 0], ["Y", "4a", 0, 0, 0.0025], ["Cu", "8c", 0.0713, 0.5007, 0.0029], ["Ga", "4b", 0.25, 0.5699, 0.96], ["O", "4b", 0.25, 0.617, 0.6096], ["O", "8c", 0.062, 0.2466, 0.2497], ["O", "8c", 0.0644, 0.7474, 0.2556], ["O", "8c", 0.176, 0.0416, 0.5241]], "relaxed_in": "r²SCAN", "starting_structure": "a calculated one from the Materials Project"}, "ground_state": {"method": "r²SCAN", "program": "dft", "energy_above_hull_meV_per_atom": 0, "magnetic_order": "antiferromagnetic"}, "notes_on_the_results": {"notes": ["Those differ slightly, which adds to the error of any difference between the runs, and can by itself fail a check.", "The longitudinal e is largest in size along c, at −0.66 C/m². Of that, +0.18 comes from the electrons with the atoms held, and −0.84 from the atoms' shifts.", "A plate's most nearly longitudinal thickness vibration has a coupling k² of up to 1.1%, with the plate's normal along c. Along it, the static permittivity with the cell held is 16.1, and the stiffness against stretching is 265 GPa. A shear thickness vibration's k² is up to 1.2%, with the normal along (x, y, z) = (0.58, 0.00, 0.81). Its motion is along (x, y, z) = (0.91, 0.00, −0.42), with an e of 0.33 C/m² in size and a stiffness at zero field of 70.3 GPa. The static permittivity along that normal is 14.6.", "In a film that its substrate holds in the plane, the transverse coefficient e₃₁,f, which is the charge on its faces for a stretch in the plane, is up to 0.40 C/m² in size, with the film's normal along c. With that normal, e₃₁,f is +0.40 C/m² for a stretch along (x, y, z) = (1.00, 0.00, 0.00), against +0.12 for one across that. Of the +0.40, −0.15 comes from the electrons with the atoms held, and +0.55 from the atoms' shifts. The harvesting figure e₃₁,f²/ε is up to 1.4 GPa, with the normal along (x, y, z) = (0.92, 0.00, 0.40), where the film's relative permittivity is 12.5.", "In size, the largest longitudinal d is 3.1 pC/N, along c. The largest voltage coefficient g of a plate with electrodes on its faces, which is d over the free crystal's permittivity, both along its normal, is 21.4 mV m/N, along c. The largest shear coefficient of any cut is 5.1 pC/N in size, with the field along (x, y, z) = (0.52, 0.00, 0.86), and the shear in a plane that contains the field. The hydrostatic coefficient, which is the polarisation that an equal pressure on all sides gives, is 0.7 pC/N in size. For a field along the polar axis, in whichever sense gives the larger result, the least of the three principal strain coefficients is −2.4 pC/N.", "For comparison, the crystal was relaxed again and calculated wholly in PBEsol, with a U of 7 eV on Cu. Its volume there is 0.7% smaller. Its gap on the k-mesh is then 0.90 eV. That gives a largest longitudinal e of 0.97 C/m² and d of 4.4 pC/N. That relaxation, and any run in PBEsol with phonons or Berry phases, count in this record's times, but not in its values.", "The remaining notes are on the crystal's structure and ground state.", "Without a U, the gap in r²SCAN of a compound with moments on an open d shell can be several times too narrow."]}, "run_times": {"this_property": ["r²SCAN finite-difference Γ-point phonons with their ground state (26 atoms, 64 k-points, spin-polarised): 84 min on 16 vCPUs (AMD EPYC).", "r²SCAN single point with Berry-phase polarisation, 42 runs (26 atoms, 7×7×7 k-mesh, spin-polarised): 5.7 to 15 min each on 16 vCPUs (AMD EPYC), summing to 8.2 h.", "HSE06 single point (26 atoms, 25 k-points, spin-polarised): 99 s on 16 vCPUs (AMD EPYC).", "HSE06 DFPT permittivity and Born charges with their ground state (26 atoms, 25 k-points, spin-polarised): 28 min on 32 vCPUs (AMD EPYC).", "r²SCAN single point with Berry-phase polarisation, 7 runs (26 atoms, 6×6×6 k-mesh, spin-polarised): 75 s to 2.2 min each on 16 vCPUs (AMD EPYC), summing to 12 min.", "PBEsol+U single point, 2 runs (26 atoms, 25 k-points, spin-polarised): 37 to 47 s each on 4 vCPUs (AMD EPYC).", "PBEsol+U single point (26 atoms, 147 k-points, spin-polarised): 43 s on 16 vCPUs (AMD EPYC).", "PBEsol+U search for the lowest filling of the orbitals (26 atoms, 9 k-points, spin-polarised, light settings): 28 s on 4 vCPUs (AMD EPYC).", "PBEsol+U relaxation (26 atoms, 25 k-points, spin-polarised, 8 steps): 57 s on 16 vCPUs (AMD EPYC).", "PBEsol+U single point with band energies, 3 runs (26 atoms, 147 k-points, spin-polarised): from 69 s (bands at 15 k-points) to 2.2 min (bands at 155 k-points) on 16 vCPUs (AMD EPYC), summing to 4.8 min.", "PBEsol+U DFPT Γ-point phonons, permittivity and Born charges with their ground state (26 atoms, 64 k-points, further k-points of its own for the field's response, spin-polarised): 8.0 min on 16 vCPUs (AMD EPYC).", "PBEsol+U single point with Berry-phase polarisation, 7 runs (26 atoms, 6×6×6 k-mesh, spin-polarised): 62 s to 2.1 min each on 16 vCPUs (AMD EPYC), summing to 11 min.", "Together these used 180 vCPU-hours."]}}